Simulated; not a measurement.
{"formula": "K3Na3ZnF8", "space_group": "R-3m", "property": "effective masses", "method": {"name": "r²SCAN without spin–orbit coupling or phonons, as the bare bands' conductivity masses, averaged over each edge's carriers at 300 K", "program": "The DFT code and BoltzTraP2 26.3.1", "known_error": "We have no test on bands as narrow as its holes', whose masses depend strongly on the functional, and whose real carriers often hop as small polarons, while in our tests the electrons' masses of 12 semiconductors were 8% off HSE06's."}, "notes": ["A carrier's mass is the harmonic mean over directions.", "The distance to the next band is the least at one k-point, among the states within 0.1 eV of the edge.", "Values are capped at 50 mₑ. A heavier mass is only rough, and the interpolation's noise can make it far too light.", "Coordinates of k are in the reciprocal axes of the conventional cell.", "The remaining notes are on the crystal's structure and ground state.", "The gap of a halide in r²SCAN is typically 25 to 35% too narrow, by our tests."], "structure": {"cell": {"a": 6.723, "c": 17.888}, "sites": [["K", "9d", 0.5, 0, 0.5], ["Na", "9e", 0.5, 0, 0], ["Zn", "3a", 0, 0, 0], ["F", "6c", 0, 0, 0.2626], ["F", "18h", 0.1474, 0.8526, 0.0636]], "relaxed_in": "r²SCAN", "starting_structure": "a calculated one from the Alexandria database"}, "values": {"electron_mass_mₑ": 0.59, "electron_masses_by_direction_mₑ": {"in the ab plane": 0.58, "along c": 0.62}, "electron_density_of_states_mass_mₑ": 0.59, "effective_density_of_conduction_states_at_300_K_per_cm3": 1.1e+19, "conduction_bottom_at": "Γ", "distance_to_the_next_conduction_band_eV": 2.61, "hole_mass_mₑ": 30, "hole_masses_by_direction_mₑ": {"in the ab plane": 22, "along c": "over 50"}, "hole_density_of_states_mass_mₑ": 32, "effective_density_of_valence_states_at_300_K_per_cm3": 4.6e+21, "valence_top_at": "zone-boundary point k = (0, 0.5, 1)", "distance_to_the_next_valence_band_eV": 0.0}, "ground_state": {"method": "r²SCAN", "program": "dft", "energy_above_hull_meV_per_atom": 48, "magnetic_order": "none"}, "notes_on_the_results": {"notes": ["Holes, whose edge lies at the zone-boundary point k = (0, 0.5, 1): 21.6 mₑ in the ab plane and 140 along c, with a harmonic mean of 30.1. Their density-of-states mass, with all bands and valleys, is 32.4 mₑ. At the edge's own wavevector, the next band lies 0.15 eV lower. Among the states within 0.1 eV of the edge, that vertical distance falls to zero."]}, "run_times": {"this_property": ["r²SCAN single point with band energies (15 atoms, 50 k-points, bands at 32 k-points): 17 s on 4 vCPUs (Intel Xeon).", "r²SCAN single point with band energies, 4 runs (15 atoms, 50 k-points): from 9 s (bands at 109 k-points) to 30 s (bands at 320 k-points) on 16 vCPUs, summing to 75 s.", "BoltzTraP2, band interpolation and Boltzmann transport (15 atoms, 3 bands, 165 irreducible k-points): 4 s on 4 vCPUs (AMD EPYC).", "Together these used 21 vCPU-minutes."]}}